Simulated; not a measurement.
{"formula": "BSeF", "space_group": "P2_1/m", "property": "spin–orbit splittings at the band edges", "method": {"name": "r²SCAN with spin–orbit coupling", "program": "dft", "known_error": "In our tests on 11 semiconductors with no atom heavier than tellurium, r²SCAN's split-off energies were typically 5% under the measured ones (in Carrier and Wei, arXiv:cond-mat/0403409), while its gaps are usually too narrow, and its spin splittings have had only one test against measurement (Sakano et al., arXiv:1205.3005)."}, "notes": ["The bands, and so the gap, were made self-consistent with spin–orbit coupling, with no atom moved.", "The crystal has an inversion, which with time reversal keeps every level twofold, so no band's spins are split.", "Coordinates of k are in the reciprocal axes of the conventional cell.", "The remaining notes are on the crystal's structure and ground state.", "The gap in r²SCAN+rVV10 is typically 20 to 30% too narrow, by our tests."], "structure": {"cell": {"a": 5.364, "b": 3.268, "c": 6.211, "beta": 113.66}, "sites": [["B", "2e", 0.0224, 0.25, 0.3314], ["Se", "2e", 0.2379, 0.25, 0.7073], ["F", "2e", 0.1719, 0.25, 0.2037]], "relaxed_in": "r²SCAN+rVV10", "starting_structure": "a calculated one from the Alexandria database"}, "values": {"r²SCAN_gap_without_the_coupling_eV": 2.38, "r²SCAN_gap_with_the_coupling_eV": 2.29, "valence_top_at": "Γ", "conduction_bottom_at": "near k = (0.48, 0, −0.17)", "valence_spin_splitting_meV": 0, "valence_spin_splitting_coefficient_α_eV_Å": 0, "conduction_spin_splitting_meV": 0, "conduction_spin_splitting_coefficient_α_eV_Å": 0}, "ground_state": {"method": "r²SCAN+rVV10", "program": "dft", "energy_above_hull_meV_per_atom": 91, "magnetic_order": "none"}, "notes_on_the_results": {"notes": ["Without the coupling, neither edge is a threefold level that lies clear of the other bands, so no split-off energy is given."]}, "run_times": {"this_property": ["r²SCAN single point, 2 runs (6 atoms): 8 s (96 k-points) and 8 s (360 k-points) on 4 vCPUs (Intel Xeon).", "r²SCAN single point with band energies, 2 runs (6 atoms, 96 k-points): 9 s (bands at 29 k-points) and 11 s (bands at 185 k-points) on 4 vCPUs (Intel Xeon).", "r²SCAN+SOC single point with band energies (6 atoms, 96 k-points, with a search for the band edges over many further k-points): 5 s on 16 vCPUs (Intel Xeon).", "Together these used 3.7 vCPU-minutes."]}}